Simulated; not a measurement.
{"formula": "ZnGa4As4S", "space_group": "R3m", "property": "point defect", "of": {"defect": "As vacancy", "site": ["As", "3a", 0, 0, 0.9505]}, "method": {"name": "HSE06 supercell at one k-point, with the atoms held where r²SCAN left them after a search in PBEsol, and corrected for its size", "program": "VASP 6.6.1, with our DFT code for the band gap and the permittivities, and pydefect 0.10.1 for the correction", "known_error": "Seven anion vacancies' levels were 0.5 eV from measured ones on average."}, "notes": ["Only the nearest neighbours are listed, so longer bonds may be left out."], "caution": "Some of these results are doubtful; see the notes after them.", "values": {"host_band_gap_eV": 1.42, "stable_charges": [3, 1, -1], "further_charges_may_be_stable": true, "transition_levels": [{"charges": "+3/+1", "above_valence_band_eV": 0.22, "below_conduction_band_eV": 1.21}, {"charges": "+1/-1", "above_valence_band_eV": 0.82, "below_conduction_band_eV": 0.6}]}, "structure": {"cell": {"a": 3.977, "c": 48.6}, "sites": [["Zn", "3a", 0, 0, 0], ["Ga", "3a", 0, 0, 0.1994], ["Ga", "3a", 0, 0, 0.3978], ["Ga", "3a", 0, 0, 0.6003], ["Ga", "3a", 0, 0, 0.7985], ["As", "3a", 0, 0, 0.1486], ["As", "3a", 0, 0, 0.5496], ["As", "3a", 0, 0, 0.7477], ["As", "3a", 0, 0, 0.9505], ["S", "3a", 0, 0, 0.3501]], "relaxed_in": "r²SCAN", "starting_structure": "a calculated one, made by putting other elements into a structure from the Materials Project or the Crystallography Open Database and relaxing it with the learned potential PET-OMat"}, "ground_state": {"method": "r²SCAN", "program": "our DFT code", "energy_above_hull_meV_per_atom": 22, "magnetic_order": "none"}, "notes_on_the_results": {"notes": ["Charges from +3 to −1 were calculated, in a supercell of 70 atoms whose images lie 10.5 Å apart. There, at one mean-value k-point, away from Γ, VASP relaxed 15 defect structures with PBEsol, and then, with r²SCAN, the best at each charge that the defect held. A relaxation stops, often at its first step in the second functional, once it is predicted to gain under 4 meV more in the first or 8 meV in the second, and that gain is counted. One that runs out of steps may have up to 50 meV left. The size correction (after Kumagai and Oba) uses a static permittivity of 12.3 to 12.8 by axis. Of three sites it is on the one that is lowest at a charge of +3, by 0.47 and 0.61 eV in PBEsol. Its other charges were started only there, and on another site its levels may differ. Of the four sites that As has, only three were calculated.", "VASP then ran HSE06 on five of the defect's structures and on the perfect cell, with the atoms held. Those are the states that were stable in r²SCAN or might become so, and the hybrid hasn't tested any other charge. The valence-band top is the perfect cell's highest level, moved by r²SCAN's step from its k-point to the true top, and the gap of 1.4 eV is HSE06's by our DFT code.", "As the Fermi level rises through the gap, the defect's charge seems to go from +3 to +1, then −1. (+3/+1) lies 0.22 eV above the valence-band top and 1.21 eV below the conduction-band bottom. It takes more than one electron at once (negative U), and there the charge +2 lies 0.17 eV higher. (+1/−1) lies 0.82 eV above the valence-band top and 0.60 eV below the conduction-band bottom. It takes more than one electron at once (negative U), and there the charge 0 lies 0.18 eV higher.", "Counting from the valence-band top, the study from r²SCAN's energies, in the same gap, has (+3/+1) at 0.08 eV; (+1/−1) at 0.67 eV.", "At a charge of +3, its nearest Zn (at first 2.41 Å away) moves about 0.65 Å outwards, and its 3 nearest Ga (at first 2.44 Å away) move about 0.5 Å outwards. At a charge of +1, its nearest Zn (at first 2.41 Å away) moves about 0.55 Å outwards, and its 3 nearest Ga (at first 2.44 Å away) move by up to 0.3 Å outwards and 0.5 Å inwards. At a charge of −1, one Zn atom nearby moves 1.2 Å, and then has 1 Ga at 2.50 Å and 2 S at 2.52 Å.", "That near the valence-band top, and at so high a charge, (+3/+1) may not lie in the gap at all, given the error of the correction for the cell's size.", "The study in r²SCAN has these doubts, which the hybrid hasn't tested. A separate search, for the crystal's doping limits, found this defect lower, with a formation energy at the valence-band top of 2.89 eV at a charge of −1, 4.08 eV at −2, 5.20 eV at −3 and 7.14 eV at −4, though perhaps on another site. So a stable charge or a level may be missing or wrong here.", "The remaining notes are on the crystal's structure and ground state.", "At its size, the gap in r²SCAN is typically 20 to 40% too narrow, by our tests, and can be under half the real one."]}, "run_times": {"this_property": ["Our DFT code, r²SCAN single point (10 atoms, 49 k-points): 7 s on 4 vCPUs (Intel Xeon 6975P-C).", "Our DFT code, HSE06 single point with band energies (10 atoms, 100 k-points, bands at 2 k-points): 1.9 min on 16 vCPUs (AMD EPYC).", "Our DFT code, r²SCAN single point with band energies (10 atoms, 100 k-points, bands at 4 k-points): 11 s on 4 vCPUs (AMD EPYC).", "Our DFT code, r²SCAN DFPT Γ-point phonons, permittivity and Born charges with their ground state (10 atoms, 121 k-points, 484-point k-mesh for the density and further k-points of its own for the field's response): 3.0 min on 16 vCPUs (AMD EPYC).", "pydefect, finite-size charge corrections, 25 runs: 2 to 3 s each on 4 vCPUs, summing to 51 s.", "Its runs, timed or not, include those on the perfect crystal, and the semilocal search for the defect's structures."]}}